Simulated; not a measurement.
{"material": "amorphous Si₂₉Te₇₁ oxide", "family": "optical oxide films and glasses", "design": {"base": "Te", "second": "Si", "second_percent": 29, "third": null, "third_percent": 0, "fourth": null, "fourth_percent": 0}, "nominal_atomic_percent": {"O": 66.67, "Si": 9.67, "Te": 23.67}, "method": "One cell of this glass, which learned potentials quenched from the melt and DFT then relaxed. One cell's values scatter about the glass's. Springs kept the hot anions from pairing. So fast a quench leaves more disorder than a real glass has, and the composition may really crystallise or unmix. VASP then calculated the cells in r²SCAN+rVV10 at one k-point, without spin. A cell counts as relaxed if no force is over 0.15 eV/Å. A learned potential proposes how the ions follow a strain or a field, and directions in which it slides are pinned. That can leave one cell's modulus a fifth too high. The moduli are Voigt's averages, an upper bound. Neighbours are counted within 1.32 times the cation's usual distance to its three nearest anions, and their means are over the cations. The mean bond length averages each kind of bond's median. The formation energy is from the elements' crystals and molecules, whose runs had their own cutoff and k-meshes, with no correction. The electrons' responses are plain r²SCAN's. The spectrum is of independent electrons on a finer mesh, with the empty bands raised by HSE06's shift. Tauc's line is fitted where α is 30,000 to 200,000 per cm, and no gap is given where it ends well below the cells' lowest transitions. The index is at 633 nm, from ε∞ in a finite field, with that spectrum's dispersion.", "check_against_measurements": {"summary": "Against measurements on dense films and bulk glasses of oxides and oxynitrides, this method's mean error, and its root-mean-square error in a change, were: density 1% low and 5% (45 cases); Young's modulus 18% low and 21% (29 cases); index 1% high and 3% (34 cases); dielectric constant κ 3% low and 37% (76 cases); Tauc gap 13% low and 23% (31 cases, and 1 with no value). Over amorphous materials of all sorts, they were 1% high and 2% for 50 bond lengths, and 1% high and 13% for 53 coordination numbers. No formation energy or thermal conductivity was compared.", "properties": {"density": {"bar": "met", "least_change_taken_as_resolved": "12%"}, "Young's modulus": {"bar": "missed, with an error in a change of 21% (23% among films), against a bar of 11% and 64% for predicting no change", "least_change_taken_as_resolved": "26%"}, "refractive index": {"bar": "missed, with an error in a change of 4.1% among films, against a bar of 3.5% and 19% for predicting no change", "least_change_taken_as_resolved": "7%"}, "dielectric constant κ": {"bar": "missed, with an error in a change of 37% (45% among films), against a bar of 15% and 90% for predicting no change", "least_change_taken_as_resolved": "57%"}, "Tauc gap": {"bar": "missed, with an error in a change of 23%, against a bar of 9% and 39% for predicting no change", "least_change_taken_as_resolved": "26%"}, "mean bond length": {"bar": "missed, with an error in a change of 2.7% among films, against a bar of 2% and 22% for predicting no change", "least_change_taken_as_resolved": "4%"}, "mean coordination number": {"bar": "missed, with an error in a change of 13% (15% among films), against a bar of 10% and 69% for predicting no change", "least_change_taken_as_resolved": "17%"}}}, "atoms_in_the_cell": {"O": 68, "Si": 10, "Te": 24}, "density_g_per_cm3": 4.627, "youngs_modulus_gpa": 39.845, "mean_coordination": 4.118, "mean_bond_length_angstrom": 1.873, "formation_energy_ev_per_atom": -1.623, "bulk_modulus_gpa": 30.578, "shear_modulus_gpa": 15.53, "failures": [], "structure_from_the_learned_potential": {"cubic_cell_side_angstrom": 11.485, "positions_angstrom": {"O": [[3.457, 7.775, 4.534], [7.902, 5.476, 0.521], [2.782, 0.214, 6.75], [1.218, 4.339, 10.268], [1.221, 2.461, 8.461], [8.191, 8.906, 9.332], [11.02, 2.981, 0.65], [2.532, 6.759, 9.473], [8.329, 1.726, 4.357], [9.418, 8.491, 1.844], [7.785, 10.304, 5.302], [2.814, 11.055, 1.136], [2.774, 4.725, 7.579], [1.469, 2.686, 2.654], [6.178, 8.778, 7.307], [5.779, 4.407, 1.285], [1.439, 10.208, 8.516], [10.015, 2.697, 7.196], [3.164, 10.358, 4.569], [7.17, 8.863, 2.94], [9.508, 3.886, 3.602], [10.35, 0.094, 5.449], [0.289, 8.169, 9.86], [10.579, 5.147, 10.895], [7.484, 5.674, 3.246], [1.252, 6.688, 0.337], [3.393, 11.135, 10.08], [10.116, 0.608, 0.228], [8.194, 1.977, 1.464], [1.04, 9.884, 5.808], [0.436, 5.705, 7.994], [4.215, 7.092, 7.533], [7.942, 3.917, 8.626], [4.554, 3.101, 6.829], [8.195, 10.85, 1.439], [5.504, 11.021, 0.771], [4.734, 6.084, 3.026], [4.721, 1.953, 1.216], [4.955, 0.318, 8.224], [6.091, 7.317, 9.985], [7.327, 8.652, 0.321], [9.56, 5.387, 6.68], [3.246, 4.134, 0.291], [5.784, 6.981, 5.386], [0.838, 10.721, 11.079], [2.618, 8.815, 11.061], [11.319, 7.638, 3.6], [6.147, 11.447, 3.484], [11.336, 7.56, 6.293], [11.215, 10.379, 3.0], [10.624, 1.515, 2.973], [5.887, 9.984, 9.948], [10.715, 0.631, 8.827], [5.97, 3.011, 4.526], [10.315, 9.785, 7.504], [6.668, 6.052, 7.634], [10.402, 5.806, 1.787], [8.649, 8.047, 6.643], [7.14, 1.988, 7.01], [2.379, 3.16, 5.313], [8.57, 6.221, 9.639], [1.467, 0.846, 4.536], [1.823, 1.761, 11.136], [4.487, 9.471, 2.67], [3.801, 5.268, 5.296], [1.947, 8.839, 2.63], [7.64, 0.572, 10.676], [0.433, 4.918, 3.992]], "Si": [[4.468, 6.51, 4.547], [5.709, 7.242, 7.009], [1.642, 7.602, 10.562], [2.419, 10.413, 11.214], [2.003, 11.132, 5.416], [3.365, 4.031, 6.216], [3.182, 9.05, 3.577], [8.544, 0.688, 0.561], [6.869, 8.707, 10.255], [8.058, 9.274, 1.628]], "Te": [[6.244, 9.772, 4.343], [10.865, 2.463, 8.964], [0.603, 4.767, 0.638], [3.505, 10.556, 8.145], [8.399, 3.701, 6.814], [10.315, 6.772, 7.736], [6.39, 6.186, 1.876], [4.103, 3.623, 1.864], [0.721, 2.704, 4.395], [9.404, 6.513, 0.015], [7.837, 3.118, 3.088], [10.706, 9.353, 5.651], [11.282, 10.186, 9.449], [4.374, 0.072, 2.224], [10.287, 5.815, 3.749], [7.992, 9.607, 7.459], [5.642, 1.779, 5.905], [0.049, 8.774, 2.098], [0.241, 1.345, 1.271], [5.693, 0.337, 10.451], [2.524, 3.007, 9.972], [6.832, 5.494, 9.472], [9.466, 0.181, 3.82], [2.219, 6.576, 7.608]]}}, "structure_relaxed_by_dft": {"cubic_cell_side_angstrom": 11.672, "positions_angstrom": {"O": [[3.634, 7.966, 4.632], [7.957, 5.602, 0.452], [3.09, 0.007, 6.633], [1.117, 4.36, 10.425], [1.022, 2.554, 8.586], [8.324, 9.123, 9.394], [11.246, 3.089, 0.805], [2.696, 6.773, 9.667], [8.465, 1.659, 4.4], [9.597, 8.666, 1.897], [7.944, 10.368, 5.265], [2.81, 11.099, 1.298], [2.812, 4.834, 7.647], [1.507, 2.643, 2.751], [6.36, 8.899, 7.355], [5.74, 4.511, 1.224], [1.489, 11.229, 8.644], [10.073, 2.768, 7.388], [2.94, 10.5, 4.337], [7.231, 9.013, 2.838], [9.612, 3.874, 3.655], [10.483, 0.056, 5.553], [0.862, 8.595, 9.466], [10.593, 5.121, 11.118], [7.577, 5.725, 3.169], [0.84, 6.89, 11.612], [3.532, 11.122, 10.461], [10.268, 0.715, 0.282], [8.357, 1.966, 1.591], [1.096, 10.077, 6.036], [0.556, 5.912, 8.22], [4.386, 7.143, 7.706], [8.137, 4.141, 8.81], [4.609, 3.243, 6.847], [8.38, 11.021, 1.474], [5.558, 11.133, 0.867], [4.859, 6.216, 3.114], [4.787, 1.933, 1.227], [4.732, 0.48, 8.527], [6.264, 7.532, 10.108], [7.594, 8.834, 0.238], [9.872, 5.504, 6.944], [3.191, 4.0, 0.224], [5.894, 7.027, 5.515], [0.93, 10.734, 11.272], [2.682, 8.814, 11.394], [11.415, 7.65, 3.651], [6.168, 11.53, 3.56], [11.584, 7.702, 6.442], [11.511, 10.396, 3.214], [10.837, 1.462, 3.062], [6.071, 10.219, 10.128], [10.701, 0.665, 9.044], [6.118, 3.028, 4.608], [10.622, 9.958, 7.666], [6.893, 6.239, 7.788], [10.504, 5.841, 1.816], [8.923, 8.224, 6.776], [7.22, 2.274, 7.173], [2.407, 3.272, 5.36], [8.729, 6.446, 9.838], [1.429, 0.891, 4.768], [1.621, 1.712, 11.193], [4.505, 9.6, 2.689], [3.809, 5.421, 5.352], [1.986, 8.597, 2.651], [7.671, 0.643, 11.004], [0.388, 4.937, 3.974]], "Si": [[4.572, 6.635, 4.636], [5.856, 7.347, 7.128], [1.735, 7.753, 10.589], [2.507, 10.434, 11.538], [2.043, 11.272, 5.449], [3.394, 4.162, 6.261], [3.182, 9.096, 3.553], [8.676, 0.709, 0.625], [7.046, 8.922, 10.387], [8.24, 9.433, 1.609]], "Te": [[6.406, 9.84, 4.344], [10.877, 2.49, 9.154], [0.523, 4.897, 0.546], [3.447, 10.813, 8.347], [8.571, 3.916, 7.007], [10.635, 6.937, 7.915], [6.421, 6.247, 1.871], [4.126, 3.591, 1.779], [0.762, 2.733, 4.479], [9.516, 6.572, 0.043], [7.968, 3.083, 3.169], [10.968, 9.515, 5.83], [11.64, 10.481, 9.534], [4.406, 11.611, 2.331], [10.439, 5.829, 3.765], [8.146, 9.73, 7.529], [5.768, 1.915, 6.055], [0.048, 8.842, 2.212], [0.218, 1.402, 1.322], [5.706, 0.297, 10.784], [2.36, 2.974, 10.08], [7.002, 5.711, 9.636], [9.658, 0.151, 3.906], [2.368, 6.697, 7.795]]}}, "run_times": ["melt and quench on the learned potential PET-MAD-S 1.6 (with VASP's single points, to correct its pressure), 6 runs (99 to 102 atoms): 5,722 to 9,809 s each on 4 vCPUs (AMD EPYC).", "r²SCAN+rVV10 relaxation in VASP, 6 runs (99 to 102 atoms): 476 to 3,036 s each on 16 vCPUs (AMD EPYC, Intel Xeon).", "r²SCAN response to a field in VASP, 4 runs (99 to 102 atoms): 1,320 to 1,912 s each on 16 vCPUs (AMD EPYC, Intel Xeon).", "r²SCAN+rVV10 force constants in VASP, 4 runs (99 to 102 atoms): 590 to 1,012 s each on 16 vCPUs (AMD EPYC).", "r²SCAN+rVV10 elastic constants in VASP, 6 runs (99 to 102 atoms): 828 to 1,438 s each on 16 vCPUs (AMD EPYC, Intel Xeon).", "HSE06 levels in VASP, 4 runs (99 to 102 atoms): 175 to 309 s each on 16 vCPUs (AMD EPYC).", "r²SCAN optical spectrum in VASP, 4 runs (99 to 102 atoms): 562 to 700 s each on 16 vCPUs (AMD EPYC, Intel Xeon)."]}